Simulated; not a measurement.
{"formula": "Tl2MgSiS4", "space_group": "I-42m", "property": "spin–orbit splittings at the band edges", "method": {"name": "r²SCAN with spin–orbit coupling", "program": "dft", "known_error": "In our tests on 11 semiconductors with no atom heavier than tellurium, r²SCAN's split-off energies were typically 5% under the measured ones (in Carrier and Wei, arXiv:cond-mat/0403409), while its gaps are usually too narrow, and its spin splittings have had only one test against measurement (Sakano et al., arXiv:1205.3005)."}, "notes": ["The bands, and so the gap, were made self-consistent with spin–orbit coupling, with no atom moved.", "Coordinates of k are in the reciprocal axes of the conventional cell.", "The remaining notes are on the crystal's structure and ground state.", "With spin–orbit coupling a gap in r²SCAN is usually too narrow, so it needn't be nearer the real one than the gap without."], "caution": "The crystal's structure or ground state is in some doubt; see the notes after the results.", "values": {"r²SCAN_gap_without_the_coupling_eV": 1.19, "r²SCAN_gap_with_the_coupling_eV": 0.98, "valence_top_at": "near k = (0, 0, 0.63)", "conduction_bottom_at": "zone-boundary point k = (1, 0, 0)", "valence_spin_splitting_meV": 0, "conduction_spin_splitting_meV": 0, "conduction_spin_splitting_coefficient_α_eV_Å": 0.08}, "structure": {"cell": {"a": 7.847, "c": 6.293}, "sites": [["Tl", "4c", 0, 0.5, 0], ["Mg", "2a", 0, 0, 0], ["Si", "2b", 0, 0, 0.5], ["S", "8i", 0.152, 0.152, 0.2889]], "relaxed_in": "r²SCAN", "starting_structure": "a calculated one from the Alexandria database"}, "ground_state": {"method": "r²SCAN", "program": "dft", "energy_above_hull_meV_per_atom": 35, "magnetic_order": "none"}, "notes_on_the_results": {"notes": ["Without the coupling, neither edge is a threefold level that lies clear of the other bands, so no split-off energy is given.", "Spins at the valence edge: the band's two branches lie within 1 meV of each other. The edge is a valley away from the k-points at which time reversal makes them meet, so it has no linear coefficient.", "Spins at the conduction edge: the band's two branches lie within 1 meV of each other. Near the zone-boundary point k = (1, 0, 0) they part by 2αk, with a linear coefficient α of 0.08 eV Å across [0 0 1] and next to nothing along it. The spins turn the opposite way to k as k goes round the point, in Dresselhaus's pattern. Their component along any one axis makes up at most 50% of their squared length, with each direction of k weighted by its splitting squared. Rashba's pattern makes up 0% of the spins' squared length, with the same weights.", "The remaining notes are on the crystal's structure and ground state.", "Without spin–orbit coupling, a narrow gap in r²SCAN of a compound of Sb, Te, Hg or Tl can be too wide as well as too narrow."]}, "run_times": {"this_property": ["r²SCAN+SOC single point with band energies (8 atoms, 45 k-points, with a search for the band edges over many further k-points): 25 s on 16 vCPUs (Intel Xeon)."]}}